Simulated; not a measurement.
{"formula": "Cs2TlCu2Br7", "space_group": "I4/mmm", "property": "band gap", "method": {"name": "HSE06, without phonons or spin–orbit coupling, but for the values that name the coupling", "program": "dft", "known_error": "In our tests HSE06 closed several narrow gaps, of up to 0.3 eV, and an optical one of 0.75 eV. A zero can also be false where the real crystal has a lower symmetry."}, "notes": ["The calculation keeps the crystal's symmetry, so it could miss a gap that needs orbitals or charges to order, or atoms to pair.", "The remaining notes are on the crystal's structure and ground state.", "r²SCAN binds monovalent Cu in halides too weakly against divalent Cu and the metal, by 0.3 to 0.5 eV for each Cu atom in our tests against measurement. So it makes the real CuCl, CuBr and CuI unstable, and halides with less Cu too stable."], "caution": "The crystal's structure or ground state is in some doubt; see the notes after the results.", "structure": {"cell": {"a": 5.162, "c": 27.104}, "sites": [["Cs", "4e", 0, 0, 0.1805], ["Tl", "2a", 0, 0, 0], ["Cu", "4e", 0, 0, 0.4069], ["Br", "2b", 0, 0, 0.5], ["Br", "4e", 0, 0, 0.3137], ["Br", "8g", 0, 0.5, 0.0876]], "relaxed_in": "r²SCAN+rVV10", "starting_structure": "a calculated one from the Alexandria database"}, "values": {"band_gap_eV": 0.0, "band_gap_with_spin_orbit_eV": 0.0}, "ground_state": {"method": "r²SCAN+rVV10", "program": "dft", "energy_above_hull_meV_per_atom": 33, "band_gap_eV": 0.0, "band_gap_with_spin_orbit_eV": 0.0, "magnetic_order": "none"}, "notes_on_the_results": {"notes": ["When HSE06 is made self-consistent with spin–orbit coupling, there is still no gap.", "The remaining notes are on the crystal's structure and ground state.", "In our runs, under 1% of the halogen-rich crystals that began from a measured structure were metals without moments. So the real crystal may distort, split its valences or take moments, and have a gap, though HSE06 seldom opened one in such a metal's own structure."]}, "run_times": {"this_property": ["HSE06 single point with band energies (12 atoms, 49 k-points, bands at 6 k-points): 34 s on 16 vCPUs (Intel Xeon).", "HSE06 single point (12 atoms, 49 k-points): 34 s on 16 vCPUs (Intel Xeon).", "r²SCAN+SOC single point with band energies (12 atoms, 100 k-points, with a search for the band edges over many further k-points): 15 s on 16 vCPUs (Intel Xeon).", "HSE06+SOC single point with band energies (12 atoms, 49 k-points, bands at 2 k-points): 4.2 min on 32 vCPUs (Intel Xeon).", "r²SCAN single point, 2 runs (12 atoms): 9 s (25 k-points) and 32 s (256 k-points) on 4 vCPUs (Intel Xeon).", "r²SCAN single point with band energies (12 atoms, 128 k-points, bands at 91 k-points): 18 s on 16 vCPUs (Intel Xeon).", "Together these used 2.7 vCPU-hours."]}}